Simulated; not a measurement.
{"formula": "SrCaCd2F8", "space_group": "I-4m2", "property": "band gap", "method": {"name": "HSE06, without phonons or spin–orbit coupling, but for the values that name the coupling", "program": "dft"}, "notes": ["HSE06's band edges were sought on its k-mesh, at points where the ground state's bands lie at or near their edges, and where its own levels pointed to a narrower gap. So a place that symmetry doesn't fix is usually taken from those bands, and is only rough.", "Coordinates of k are in the reciprocal axes of the conventional cell."], "values": {"band_gap_eV": 6.48, "gap_type": "indirect, but nearly direct", "valence_top_at": "near k = (0.36, 0, 1)", "conduction_bottom_at": "Γ", "least_direct_gap_eV": 6.5, "least_direct_gap_at": "Γ", "band_gap_with_spin_orbit_eV": 6.47}, "structure": {"cell": {"a": 5.506, "c": 10.994}, "sites": [["Sr", "2a", 0, 0, 0], ["Ca", "2c", 0, 0.5, 0.25], ["Cd", "2b", 0, 0, 0.5], ["Cd", "2d", 0, 0.5, 0.75], ["F", "16j", 0.2428, 0.2416, 0.3717]], "relaxed_in": "r²SCAN", "starting_structure": "a calculated one from the Alexandria database"}, "ground_state": {"method": "r²SCAN", "program": "dft", "energy_above_hull_meV_per_atom": 17, "band_gap_eV": 5.07, "magnetic_order": "none"}, "notes_on_the_results": {"notes": ["The gap with spin–orbit coupling is HSE06's, less the 0.01 eV that the coupling takes from the gap in r²SCAN on this structure."], "on_the_method": {"known_error": "In our tests on 19 halides to which it gave over 6 eV, HSE06 was 2 eV narrower than the measured gap on average."}}, "run_times": {"this_property": ["HSE06 single point with band energies (12 atoms, 32 k-points, bands at 3 k-points): 20 s on 16 vCPUs (Intel Xeon).", "r²SCAN+SOC single point with band energies (12 atoms, 75 k-points, with a search for the band edges over many further k-points): 42 s on 16 vCPUs (Intel Xeon).", "Together these used 17 vCPU-minutes.", "Of these, the runs added for a study of the band edges with spin–orbit coupling (methods run: r²SCAN+SOC) used 11 vCPU-minutes.", "A calculation may also rest on runs that weren't added for it."]}}